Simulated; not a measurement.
{"formula": "Na2Se", "space_group": "Fm-3m", "property": "an insulator's quasiparticle gap, as photoemission measures it", "method": {"name": "G₀W₀, starting from the crystal as relaxed in r²SCAN+rVV10", "program": "dft", "settings": {"start": "r²SCAN"}, "as_run": ["G₀W₀ from r²SCAN, by the DFT code, on the structure that r²SCAN+rVV10 relaxed in the DFT code, with the screening's full dependence on frequency and without spin–orbit coupling or phonons."], "by_quantity": ["band gap, least direct gap: G₀W₀ from r²SCAN"], "in_general": "One step of many-body perturbation theory corrects a starting functional's band edges for screened exchange and correlation. Excitons, phonons and spin–orbit coupling, which usually lower absorption edges, are left out. Started from r²SCAN it averaged 0.1 eV above 24 simple solids' measured gaps, and started from HSE06 0.3, scattering by 0.2. From r²SCAN, shallow filled d levels left gaps too narrow, by 1.4 eV in CuCl and 0.5 in ZnO, probably partly because our basis is incomplete. The DFT code calculates the quasiparticle levels. Our own scripts extrapolate them in plane waves and k-points, interpolate the corrections onto the crystal's denser bands, and for heavy atoms may estimate spin–orbit coupling from its effect in r²SCAN."}, "notes": ["G₀W₀ from r²SCAN, by the DFT code, on the structure that r²SCAN+rVV10 relaxed in the DFT code, with the screening's full dependence on frequency and without spin–orbit coupling or phonons."], "structure": {"cell": {"a": 6.751}, "sites": [["Na", "8c", 0.25, 0.25, 0.25], ["Se", "4a", 0, 0, 0]], "relaxed_in": "r²SCAN+rVV10", "starting_structure": "a measured one from the Crystallography Open Database"}, "values": {"band_gap_by_G₀W₀_from_r²SCAN_in_eV": 4.22, "least_direct_gap_by_G₀W₀_from_r²SCAN_in_eV": 4.22, "excess_of_the_least_direct_gap_over_the_band_gap_by_G₀W₀_from_r²SCAN_in_eV": 0}, "notes_on_the_results": {"notes": ["Band gap by G₀W₀: 4.22 eV, direct, at Γ. Other k-points, in another valley or along a flat band, lie so near an edge in energy that whether the gap is direct is too close to tell. Taken at face value, the valence band is 0.02 eV lower at a point near k = (0.22, 0.22, 0) than at Γ. Here k is in the reciprocal axes of the conventional cell.", "In r²SCAN without rVV10, G₀W₀'s two edge states lie 2.70 eV apart. With bare exact exchange in place of r²SCAN's exchange and correlation they would lie 8.6 eV apart, so screening takes back 4.4 eV. The quasiparticles' weights Z are 0.77 at the top and 0.82 at the bottom.", "Convergence: 64 k-points, with the screening and the empty bands cut off at 100 eV, give an unconverged 3.97 eV. Extrapolating the mesh, from 27 and 64 points, changes that by +0.06 eV. Extrapolating the basis, by runs with harder PAW files and cutoffs of up to 400 eV on a coarser mesh, and by a remainder that is fitted to higher cutoffs in small cells, changes it by +0.20 eV. The numerical error is about ±0.07 eV, mostly from the k-mesh.", "Spin–orbit coupling narrows r²SCAN's gap by 0.11 eV, and with its effect on each edge G₀W₀ would give about 4.11 eV."], "on_the_method": {"caveats": ["The numerical error is about ±0.07 eV, mostly from the k-mesh."], "uncertainty_of_the_calculation": {"band gap": "0.07 eV"}}}, "run_times": {"this_calculation": ["G₀W₀@r²SCAN quasiparticle energies with their ground state, 6 runs (3 atoms): from 3 s (2×2×2 k-mesh, 192 bands, 100 eV screening cutoff) to 2.4 min (2×2×2 k-mesh, 1,414 bands, 400 eV screening cutoff) on 4 vCPUs, summing to 3.6 min.", "r²SCAN+rVV10 single point with band energies (3 atoms, 5×5×5 k-mesh, bands at 7 k-points): 3 s on 4 vCPUs (Intel Xeon).", "r²SCAN single point, 2 runs (3 atoms): 1 s (5×5×5 k-mesh) and 2 s (8×8×8 k-mesh) on 4 vCPUs.", "r²SCAN single point with band energies, 2 runs (3 atoms, 5×5×5 k-mesh): 2 s (bands at 47 k-points) and 2 s (bands at 9 k-points) on 4 vCPUs (Intel Xeon).", "r²SCAN+SOC single point with band energies (3 atoms, 5×5×5 k-mesh, with a search for the band edges over many further k-points): 8 s on 4 vCPUs (Intel Xeon).", "Together these used 16 vCPU-minutes."]}}